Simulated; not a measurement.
{"film": "amorphous In–Ga–Zn oxide (In:Ga:Zn = 1:1:2)", "defect": "an oxygen vacancy", "method": "Plane-wave PAW DFT in VASP 6.6.1, with the potentials In_d, Ga_d_GW, Zn, O and H, at 450 eV, in a periodic amorphous cell of about 72 metal atoms, made self-consistent at the one k-point (¼, ¼, ¼). Each run begins with a rough one in PBEsol, which in a charged cell gives a BRMIX warning, as it starts from neutral atoms. Every run is a single point at a structure that r²SCAN relaxed in our DFT code, in a cell that a learned potential had quenched. A defect's structure is a minimum from a search about one site. It needn't be the lowest there, nor its charge the stable one. The cell has one defect for about 100 O, and a uniform background cancels any charge. Its O are matched to the perfect film's by the least movement, which also names any vacant site, and a distance from the defect is from the nearest of that site and its H. r²SCAN and LAK are meta-GGAs, and HSE06 is a screened hybrid. A shift is a core electron's binding energy, as XPS sees it, less its element's mean in the perfect cell. An initial-state shift has no hole, and is that of the depth of r²SCAN's 1s level, for the metals too. A shift with the hole comes from the cost in total energy of taking an electron from one atom's O 1s, In 3d, Ga 2p or Zn 2p shell and out of the cell, while the valence electrons relax, without spin, and the atoms and the other core electrons are held. That cost less the 1s level's depth is set against its mean over eight O, or two atoms of that metal, drawn at random from the perfect cell, and the difference is added to the initial-state shift. A defect's cell is aligned with the perfect one on the levels of the half of the atoms that lie furthest from the defect. The atoms described are any hydroxyl's O, the nearest metal to any H on metal and, where electrons are trapped, the nearby metal or pair of metals whose spheres gain most s electrons in r²SCAN. Beside an H, those must also match the metals that hold the electrons in our DFT code. If that leaves no O or no metal, the most changed one is added, which is that within 4 Å whose 1s level the defect moves most, up or down. In, Ga and Zn count as bonded to O within 2.65, 2.35 and 2.5 Å, and to H within 2.45, 2.2 and 2.25, and H to O within 1.3.", "film's_making": "The film is modelled by 8 cubic, periodic and stoichiometric cells of 162 atoms, with no surface and no hydrogen of their own. A learned potential cooled each from a melt, at 30 K/ps from 1,900 to 700 K, at no pressure. Most compositions were cooled more slowly, but those like this one then tend to crystallise. r²SCAN relaxed the cells to zero pressure, though a cube keeps a shear stress of about 1 GPa, and aged them: it put a vacancy (neutral, and +2) or a proton at each O, or a hydride beside each metal atom, relaxed, undid that and relaxed again, and kept any form that was over 0.04 eV lower with no O–O or metal–metal bond. A wider search can still find lower ones. A sputtered or ALD film isn't made so, and its structure may differ.", "known_errors": "An initial-state shift can have the wrong sign beside a defect: in our first 450 or so defects, r²SCAN's hole added 0.4 to 1.0 eV at a hydroxyl, and took 0.3 to 1.0 eV from a metal with trapped electrons, 0.2 ± 0.1 from a hydride's metal and 0.1 ± 0.2 from an O beside a vacancy. Beside a charged defect that was alone, with no free carriers, the shifts would be roughly 0.2 eV higher for each positive charge and lower for each negative one, which can be 100% of them, and that isn't added. The few drawn atoms leave the zero of the shifts with a hole unsure by about 0.04 eV, or 8% of a shift of 0.5 eV. In five defects' cells, a cutoff of 600 eV or four k-points moved r²SCAN's shifts by at most 0.01 eV, or 2% of their mean size. Between gases, such shifts were within about 5% of those of PySCF with all electrons, though each metal had only two or three gases. No larger cell was tried, and no second code has repeated a film.", "lab_check": "Against hydroxyls' measured O 1s shifts in eight crystalline hydroxides and oxyhydroxides, r²SCAN's were 14% (0.16 eV) off on average, mostly too small, which passes our bar of 25%. LAK's and HSE06's were 12% off. In amorphous InGaZnO₄, ZnGa₂O₄ and ZnAl₂O₄, seven separations of O 1s from a metal's line, less the same in that metal's own oxide, were 92% (0.23 eV) off in r²SCAN, which misses that bar, though the sources themselves scatter by 0.1 to 0.3 eV. The shifts of metal–metal bonds in GaSe and InSe had the right sign and were 33% too small, but are too few for a test. No shift at a vacancy or a hydride was checked.", "series": "XPS shifts: oxygen vacancies in amorphous In–Ga–Zn oxide (In:Ga:Zn = 1:1:2)", "cell": {"name": "cell 3, site 122", "atoms_with_no_defect": "In18 Ga18 Zn36 O90", "side_Å": 12.61, "film's_density_g/cm³": 5.67}, "charge": "0", "metals_about_the_vacant_site_in_the_perfect_film": "InGaZn2", "atoms_within_4_Å_of_the_defect_or_described_below,_by_their_numbers_in_this_cell,_xyz_in_Å": "the vacant site: 0.00 0.00 0.00; Zn 62: 1.35 -0.76 0.46; In 15: -1.18 -1.47 0.06; O 72: 1.04 0.76 1.76; Zn 51: -0.84 1.24 1.69; O 154: -0.34 2.02 -1.23; Ga 31: -0.55 0.54 -2.38; O 138: -2.28 0.01 1.21; O 149: -0.90 -1.45 -2.20; O 140: 2.91 -0.34 -0.62; O 112: 1.15 0.10 -2.97; Zn 56: 1.85 2.34 1.25; O 94: -2.56 0.62 -1.90; O 73: 1.96 -2.46 1.36; O 81: -1.00 -3.04 1.59; Zn 46: 2.69 0.96 -2.13; In 2: -2.34 2.61 -0.88; O 88: -1.81 2.83 1.35; O 132: -3.24 -1.92 -0.67; Zn 54: 0.92 0.36 3.71; Ga 18: 0.58 -2.85 2.53; Zn 60: 0.94 3.51 -1.49; O 90: -1.08 0.68 3.72; Zn 55: 2.94 -2.24 -1.40", "about_this_form": ["In r²SCAN this form's highest filled level lies over the conduction edge or within 0.3 eV of it, so in a larger cell the band may take its electrons.", "The film doesn't go back once this defect is undone, so its changes include a lasting rearrangement."], "atoms": [{"line": "O 1s of atom 81", "is": "the most changed O within 4 Å", "neighbours_(and_how_many_O_each_metal_has)": "Ga at 1.85 Å (4 O), In at 2.08 Å (5 O), In at 2.19 Å (4 O)", "from_the_defect_Å": 3.57, "in_the_perfect_film": "Ga at 1.86 Å (4 O), In at 2.08 Å (5 O), In at 2.09 Å (5 O)", "moved_from_there_Å": 0.18, "initial-state_shift_in_r²SCAN_eV": -0.04, "of_which_the_change_from_the_perfect_film_eV": -0.58, "shift_with_the_hole_eV": {"r²SCAN": -0.23, "LAK": -0.22, "HSE06": -0.25}}, {"line": "In 3d of atom 15", "is": "a metal with a share of the trapped electrons", "neighbours": "O at 2.17, 2.19, 2.23 and 2.28 Å; nearest metal Zn at 2.66 Å", "from_the_defect_Å": 1.89, "in_the_perfect_film": "O at 2.08, 2.11, 2.12, 2.12 and 2.16 Å; nearest metal Ga at 2.94 Å", "moved_from_there_Å": 0.28, "s_electrons_gained_in_r²SCAN": 0.16, "initial-state_shift_in_r²SCAN_eV": 0.07, "of_which_the_change_from_the_perfect_film_eV": 0.16, "shift_with_the_hole_eV": {"r²SCAN": -0.55, "LAK": -0.58, "HSE06": -0.69}}, {"line": "Zn 2p of atom 62", "is": "a metal with a share of the trapped electrons", "neighbours": "O at 1.94, 2.02 and 2.02 Å; nearest metal In at 2.66 Å", "from_the_defect_Å": 1.62, "in_the_perfect_film": "O at 1.90, 1.95, 1.96 and 2.12 Å; nearest metal Zn at 2.86 Å", "moved_from_there_Å": 0.96, "s_electrons_gained_in_r²SCAN": 0.06, "initial-state_shift_in_r²SCAN_eV": 0.45, "of_which_the_change_from_the_perfect_film_eV": 0.27, "shift_with_the_hole_eV": {"r²SCAN": -0.42, "LAK": -0.54, "HSE06": -0.5}}], "other_atoms_within_4_Å": {"columns": "the atom (and its neighbours), its distance from the defect in Å, its initial-state shift in r²SCAN, and the change in that from the perfect film, in eV", "rows": ["O 72 (Zn4) 2.18 0.54 0.28", "Zn 51 (4 O) 2.26 0.13 0.33", "O 154 (InGaZn, was InGaZn2) 2.39 -0.38 0.19", "Ga 31 (5 O) 2.50 -0.09 0.27", "O 138 (In2GaZn) 2.58 0.04 0.26", "O 149 (In2GaZn) 2.79 -0.37 -0.04", "O 140 (GaZn3) 2.99 -0.17 -0.08", "O 112 (GaZn2) 3.18 -0.83 -0.15", "Zn 56 (3 O, was 4 O) 3.23 0.83 0.67", "O 94 (In2GaZn) 3.25 -0.51 0.09", "O 73 (GaZn2, was GaZn3) 3.43 -0.07 -0.52", "Zn 46 (4 O) 3.57 -0.62 -0.08", "In 2 (6 O) 3.61 -0.10 0.06", "O 88 (InZn3) 3.62 -0.33 -0.18", "O 132 (In2Zn2) 3.83 0.03 -0.12", "Zn 54 (4 O) 3.84 0.33 0.17", "Ga 18 (4 O) 3.85 -0.06 -0.37", "Zn 60 (4 O) 3.92 -0.32 0.01", "O 90 (InGaZn3, was InGaZn2) 3.93 0.08 0.19", "Zn 55 (4 O) 3.95 0.42 -0.14"]}, "initial-state_shifts_in_r²SCAN_of_the_cell's_89_O": {"mean_change_from_the_perfect_film_of_the_12_within_4_Å_eV": -0.06, "greatest_eV": {"here": 0.62, "at_the_same_sites_in_the_perfect_film": 0.83}, "number_over_+0.8_eV": {"here": 0, "at_the_same_sites_in_the_perfect_film": 1}}, "mean_seconds_for_one_hole_on_16_vCPUs,_with_the_last_two_starting_from_r²SCAN's_orbitals": {"the start in PBEsol": 228, "r²SCAN": 402, "LAK": 470, "HSE06": 2211}, "run_times": ["r²SCAN ground state, with core levels and field gradients, in VASP, 2 runs (161 to 162 atoms): 397 to 491 s each on 16 vCPUs (AMD EPYC, Intel Xeon).", "single points with a core hole in r²SCAN, then LAK, then HSE06, in VASP, 3 runs (161 atoms): 2,193 to 3,922 s each on 16 vCPUs (AMD EPYC, Intel Xeon).", "LAK ground state, with core levels and field gradients, in VASP (161 atoms): 844 s on 16 vCPUs (AMD EPYC).", "HSE06 ground state, with core levels and field gradients, in VASP (161 atoms): 3,301 s on 16 vCPUs (AMD EPYC)."]}